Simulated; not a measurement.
{"formula": "Ti4O3N", "space_group": "Pm-3m", "property": "core-level shift in X-ray photoemission", "of": {"line": "Ti 2p", "reference": "titanium, in space group 194"}, "method": {"name": "r²SCAN without spin–orbit coupling, with a core electron lifted to the Fermi level on one atom in a supercell of 64 atoms, and the valence electrons relaxed (ΔSCF). Our own script subtracts the reference crystal's result", "program": "VASP 6.6.1", "known_error": "Our only tests on magnets were ten lines of Fe, Co, Ni, NiO, Co₃Sn₂S₂, CuBi₂O₄ and VN (to which r²SCAN gives moments), of which divalent Cu's lay 1.5 eV below the measured one, and the others from 0.7 below to 0.4 above, while in ionic oxides without moments most lines were about 1 eV too high."}, "notes": ["The sites of Ti are numbered as the structure lists them, and a value without a site is the mean over its atoms.", "A positive shift is a higher binding energy than the reference's. The initial-state part is from the level's depth in the ground state, and the screening part is positive where the hole is screened less well than in the reference. Satellites, vibrations and surfaces are left out.", "The level's depth is from the crystal's own cell, and the screening part from two runs of the supercell with the same settings, with the hole and without. There the hole's atom is a species of its own, and the others may have softer PAW files.", "The reference was calculated at its measured structure.", "The remaining notes are on the crystal's structure and ground state.", "Without a U, r²SCAN can turn an insulating oxide or halide with moments into a metal.", "r²SCAN can give a metal moments that are too large, or that the real one lacks, and can choose the wrong order."], "caution": "Some of these results are doubtful; see the notes after them.", "structure": {"cell": {"a": 4.262}, "sites": [["Ti", "1a", 0, 0, 0], ["Ti", "3c", 0, 0.5, 0.5], ["O", "3d", 0.5, 0, 0], ["N", "1b", 0.5, 0.5, 0.5]], "relaxed_in": "r²SCAN", "starting_structure": "an ordered model of a disordered alloy, made by putting other elements into a structure from the Materials Project or the Crystallography Open Database and relaxing it with the learned potential PET-OMat"}, "values": {"binding_energy_from_the_fermi_level_eV": 454.2, "binding_energy_shift_eV": 0.4, "initial_state_part_eV": 0.85, "screening_part_eV": -0.45, "binding_energy_from_the_fermi_level_by_site_eV": {"Ti1": 453.49, "Ti2": 454.44}, "binding_energy_shift_by_site_eV": {"Ti1": -0.31, "Ti2": 0.64}, "initial_state_part_by_site_eV": {"Ti1": 0.55, "Ti2": 0.95}, "screening_part_by_site_eV": {"Ti1": -0.86, "Ti2": -0.31}, "counted_from": "the Fermi level", "reference_counted_from": "the Fermi level"}, "ground_state": {"method": "r²SCAN", "program": "our DFT code", "energy_above_hull_meV_per_atom": 207, "magnetic_order": "ferrimagnetic"}, "notes_on_the_results": {"notes": ["The spins were started in the crystal's ferrimagnetic order. The reference, titanium, is calculated with no moments allowed, so any shift includes what the moments themselves do. The calculated moment on Ti, if it is real, would split the line into a multiplet. That is left out, since the level is averaged over both spins, so a spectrum's tallest peak may lie elsewhere. The hole changes its atom's valence moment from 0.7 to 1.9 μB at Ti1. A real line then has satellites, and this is the energy of its best screened part.", "A magnetic oxide or halide that has no gap here may be a false metal, whose orbitals can rearrange throughout the supercell once the hole lowers the symmetry, and so make the hole too cheap. A cell of 32 atoms gives the same cost within 0.1 eV, which shows no sign of such a rearrangement. It doesn't tell whether the real crystal has a gap."]}, "run_times": {"this_property": ["VASP, r²SCAN ground state with its core levels, 2 runs: 37 s (2 atoms, 6,776 k-points) and 2.9 min (8 atoms, 1,024 k-points, spin-polarised) on 16 vCPUs (AMD EPYC).", "VASP, r²SCAN ΔSCF core-level binding energy from a ground state and a core-hole run, 5 runs: from 8.3 min (36 atoms, 4×4×4 k-mesh) to 44 min (64 atoms, 54 k-points, spin-polarised) on 16 vCPUs (AMD EPYC), summing to 1.8 h.", "Together these used 30 vCPU-hours.", "Its runs, timed or not, include those on its reference."]}}